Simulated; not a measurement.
{"formula": "Ba2CaMoO6", "space_group": "Fm-3m", "property": "refractive index and optical absorption", "method": {"name": "r²SCAN by independent particles, moved to HSE06's gap, without excitons, local fields, phonons or spin–orbit coupling", "program": "dft", "known_error": "In our tests on 54 crystals with direct gaps over 1.2 eV, it missed the refractive index measured below the gap by 3% on average, while Abbe numbers were about a quarter too high, and absorption near the edge was often only half the measured."}, "notes": ["The onsets share the error of HSE06's gap. In our tests on 25 oxides of early transition metals to which it gave 2 to 4 eV, HSE06 missed the measured gap, mostly an edge of absorption, by 0.4 eV on average, and was usually too wide.", "The remaining notes are on the crystal's structure and ground state.", "The gap in r²SCAN is typically 20 to 30% too narrow, by our tests."], "values": {"refractive_index_at_long_wavelengths": 2.14, "electronic_permittivity": 4.58, "refractive_index_at_589_nm": 2.22, "abbe_number": 19, "onset_of_direct_absorption_at_1_per_μm_eV": 3.87, "onset_above_band_gap_eV": 0.41, "onset_of_direct_absorption_at_10_per_μm_eV": 4.03, "direct_absorption_at_589_nm_per_μm": 0, "efficiency_of_an_ideal_solar_cell_0.5_μm_thick_by_direct_absorption_percent": 0.3}, "structure": {"cell": {"a": 8.391}, "sites": [["Ba", "8c", 0.25, 0.25, 0.25], ["Ca", "4a", 0, 0, 0], ["Mo", "4b", 0.5, 0.5, 0.5], ["O", "24e", 0.2712, 0, 0]], "relaxed_in": "r²SCAN", "starting_structure": "a measured one from the Crystallography Open Database"}, "ground_state": {"method": "r²SCAN", "program": "dft", "energy_above_hull_meV_per_atom": 0, "magnetic_order": "none"}, "notes_on_the_results": {"notes": ["Every transition is moved up by 0.96 eV, which makes the least direct gap 3.51 eV, as in HSE06. The band gap in HSE06 is 3.46 eV, and without phonons nothing is absorbed between the two.", "The transition across r²SCAN's least direct gap, at X, is forbidden or nearly so: its Kane energy 2|p|²/m is under 0.01 eV. The first transition at that point whose mean Kane energy is 1 eV or more lies 0.50 eV higher.", "Direct absorption that is under 1 per μm, but can still matter in a thick piece, begins at the least direct gap of 3.51 eV.", "Up to 11 eV, the mean ε₂, smoothed, has peaks of 8.5 at 5.1 eV, 7.8 at 9.0 eV and 5.8 at 10.4 eV."]}, "run_times": {"this_property": ["HSE06 single point (10 atoms, 4×4×4 k-mesh): 11 s on 16 vCPUs (AMD EPYC).", "r²SCAN single point with independent-particle optics, 2 runs (10 atoms, 5×5×5 k-mesh): 9 s (1 k-point for the optics, 37 empty bands) and 2.2 min (52 empty bands) on 4 vCPUs (Intel Xeon).", "Together these used 13 vCPU-minutes."]}}